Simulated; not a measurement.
{"formula": "Cs2Y2NpS6", "space_group": "C2/m", "property": "altermagnetism and spin splitting", "method": {"name": "r²SCAN+rVV10", "program": "dft", "known_error": "Its classing of a given order agreed with a second analysis for all 137 antiferromagnets in our tests, so it is as sure as the calculated order and structure."}, "notes": ["These values belong to the calculated collinear order, which may well not be the real one, and another order would have others.", "The values leave out spin–orbit coupling.", "The remaining notes are on the crystal's structure and ground state.", "A partly filled 5f shell has several states in r²SCAN, and a calculation can end in one that is up to 0.1 eV per atom above the lowest, with another gap and another ranking of the magnetic orders.", "The moments on neptunium are the spins alone, without the orbital moment, which opposes the spin and is usually as large or larger. The real moments on neptunium, and their order, may be quite different, or they may vanish.", "r²SCAN puts the filled 5f levels of neptunium too high and the empty ones too low, so the real gap may be much wider than r²SCAN's.", "With spin–orbit coupling a gap in r²SCAN+rVV10 is usually too narrow, so it needn't be nearer the real one than the gap without.", "r²SCAN+rVV10 can choose the wrong magnetic order, or give one to a crystal that really has none."], "caution": "The crystal's structure or ground state is in some doubt; see the notes after the results.", "structure": {"cell": {"a": 6.95, "b": 12.032, "c": 8.5, "beta": 106.15}, "sites": [["Cs", "4g", 0, 0.1685, 0], ["Y", "4h", 0, 0.3336, 0.5], ["Np", "2c", 0, 0, 0.5], ["S", "4i", 0.2671, 0, 0.3215], ["S", "8j", 0.2246, 0.1645, 0.6787]], "relaxed_in": "r²SCAN+rVV10", "starting_structure": "a calculated one from the Alexandria database"}, "values": {"is_altermagnet": false, "largest_spin_moment_within_a_sphere_μB": 2.94}, "ground_state": {"method": "r²SCAN+rVV10", "program": "dft", "energy_above_hull_meV_per_atom": 0, "magnetic_order": "antiferromagnetic", "kind_of_order_is_decided_in_this_method": false}, "notes_on_the_results": {"notes": ["In the calculated order, spins are opposed in 2/3 of the Np–Np pairs at 6.95 Å and in none at 8.50 Å. The real crystal's pattern can be another.", "It isn't an altermagnet, since a translation takes one spin's atoms to the other's, which makes the two spins' bands the same at every k-point. None of the orders that were searched is one.", "The remaining notes are on the crystal's structure and ground state.", "The magnetic order is undecided, since the orders that were compared may have ended in different structures or states."]}}